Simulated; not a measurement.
{"formula": "SrAg2F4", "space_group": "C2/m", "property": "band gap under pressure", "method": {"name": "r²SCAN, from cells of slightly less and more volume with the shape and atoms relaxed, at 0 K", "program": "dft", "known_error": "In our tests of r²SCAN on nine mostly stiff crystals without moments, the gap's dE/d ln V was on average 1.0 eV from the measured one and its dE/dP 7 meV per GPa, though a soft crystal's error per GPa can be many times that."}, "notes": ["The remaining notes are on the crystal's structure and ground state.", "r²SCAN puts Cu's and Ag's filled d levels too high, so such a compound's gap is typically 1 to 2 eV too narrow, and can close."], "caution": "Some of these results are doubtful; see the notes after them.", "values": {"gap_slope_with_pressure_meV_per_GPa": -66.1, "gap_slope_with_log_volume_eV": 0.86, "least_direct_gap_slope_with_log_volume_eV": 1.12, "hydrostatic_bulk_modulus_GPa": 13.0}, "structure": {"cell": {"a": 10.454, "b": 3.83, "c": 6.611, "beta": 107.09}, "sites": [["Ag", "4i", 0.362, 0, 0.4155], ["Sr", "2a", 0, 0, 0], ["F", "4i", 0.1254, 0, 0.3717], ["F", "4i", 0.3874, 0, 0.0918]], "relaxed_in": "r²SCAN", "starting_structure": "a calculated one from the Alexandria database"}, "ground_state": {"method": "r²SCAN", "program": "dft", "energy_above_hull_meV_per_atom": 126, "band_gap_eV": 1.71, "magnetic_order": "none"}, "notes_on_the_results": {"notes": ["With 2% less and more volume (steps of 0.02 in ln V), and the shape and atoms relaxed, the pressure changes by +0.29 and −0.23 GPa, which is a bulk modulus of 13.0 GPa. Each 1% of volume changes a by 0.97%, b by 0.09% and c by −0.02%, and the angles too.", "The r²SCAN gap changes by −17 meV when squeezed and by +17 meV when stretched, so dE/d ln V is 0.86 eV and dE/dP is −66.1 meV per GPa.", "The least direct gap changes by −24 meV when squeezed and by +20 meV when stretched, so its dE/d ln V is 1.12 eV and its dE/dP is −86.1 meV per GPa.", "A slope of under 1 eV in the volume is within the method's error, so even its sign is unsure.", "The remaining notes are on the crystal's structure and ground state.", "Started from a learned potential's guess instead, DFT relaxes the crystal into another form, with space group P-3m1 and 15.88 Å³ per atom, which is 49 meV per atom lower, and which the energy above the hull doesn't count."]}, "run_times": {"this_property": ["r²SCAN relaxation in a fixed cell, 7 runs (7 atoms, 288 k-points): from 5 s (2 steps) to 33 s (4 steps) on 16 vCPUs, summing to 90 s.", "r²SCAN single point with band energies, 3 runs (7 atoms, 72 k-points, bands at 66 k-points): 7 to 9 s each on 4 vCPUs (AMD EPYC), summing to 24 s.", "Together these used 26 vCPU-minutes."]}}